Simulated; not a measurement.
{"formula": "CdZn4Se5", "space_group": "R3m", "property": "point defect", "of": {"defect": "In on Cd's site"}, "method": {"name": "r²SCAN supercell at one k-point, searched from several starting structures in PBEsol, corrected for its size, and set against HSE06's band edges", "program": "VASP 6.6.1, with our DFT code for the band edges and the permittivity, and pydefect 0.10.1 for the correction"}, "notes": ["Charges from +1 to −1 were calculated, in a supercell of 70 atoms whose images lie 10.7 Å apart. There, at one mean-value k-point, away from Γ, VASP relaxed twelve defect structures with PBEsol, and then, with r²SCAN, the best at each charge that the defect held. A relaxation stops, often at its first step in the second functional, once it is predicted to gain under 4 meV more in the first or 8 meV in the second, and that gain is counted. One that runs out of steps may have up to 50 meV left. The size correction (after Kumagai and Oba) uses a static permittivity of 9.6 to 9.8 by axis.", "Only the nearest neighbours are listed, so longer bonds may be left out.", "The remaining notes are on the crystal's structure and ground state.", "The gap in r²SCAN is typically 20 to 30% too narrow, by our tests."], "caution": "The crystal's structure or ground state is in some doubt; see the notes after the results.", "values": {"host_band_gap_eV": 1.91, "stable_charges": [1, 0], "transition_levels": [{"charges": "+1/0", "above_valence_band_eV": 1.89, "below_conduction_band_eV": 0.02, "kind": "shallow donor"}], "formation_energy_with_fermi_level_at_valence_band_top_eV": {"+1": -1.16, "0": 0.72, "-1": 3.14}, "formation_energy_with_fermi_level_in_mid_gap_eV": -0.21, "growth_for_these_energies": {"favours_the_defect": "most", "chemical_potentials_from_elements_at_0_K_eV": {"In": 0.0, "Cd": -0.17}, "in_equilibrium_with": ["the phases into which the crystal would decompose, in its place", "solid CdSe from the Materials Project", "solid InSe from the Materials Project"]}}, "structure": {"cell": {"a": 4.061, "c": 50.14}, "sites": [["Cd", "3a", 0, 0, 0], ["Zn", "3a", 0, 0, 0.1979], ["Zn", "3a", 0, 0, 0.4018], ["Zn", "3a", 0, 0, 0.5958], ["Zn", "3a", 0, 0, 0.7998], ["Se", "3a", 0, 0, 0.0526], ["Se", "3a", 0, 0, 0.2468], ["Se", "3a", 0, 0, 0.4507], ["Se", "3a", 0, 0, 0.6445], ["Se", "3a", 0, 0, 0.8487]], "relaxed_in": "r²SCAN", "starting_structure": "a calculated one from the Alexandria database"}, "ground_state": {"method": "r²SCAN", "program": "our DFT code", "energy_above_hull_meV_per_atom": 17, "magnetic_order": "none"}, "notes_on_the_results": {"notes": ["Aligned by the mean electrostatic potential, HSE06's valence-band top lies 0.30 eV below r²SCAN's, and its conduction-band bottom 0.22 eV above r²SCAN's, whose gap is 1.39 eV with the supercell's settings. Unless it is said below, a deep level stays put while those edges move, so its depth changes by that edge's shift.", "The level (+1/0) is shallow: no deeper state of its electron was found by a search that began in PBEsol, and a hydrogen-like model with a calculated band mass of 0.13 free-electron masses binds it by roughly 0.019 eV. No negative state was found to be stable in the gap (though the crossing (+1/−1) lies only 0.25 eV inside the conduction band).", "At a charge of +1, it has 4 Se at 2.56 to 2.64 Å, where Cd had 4 Se at 2.59 to 2.64 Å.", "At a charge of −1 it or the atoms near it can rearrange, but the best such structure that was found misses being stable by 0.51 eV where it comes nearest: it has 4 Se at 2.73 to 3.14 Å, 2 Cd at 3.15 Å and 1 Zn at 3.32 Å, where Cd had 4 Se at 2.59 to 2.64 Å, and lies 1.1 Å off the site.", "These energies put the crystal 17 meV per atom above its competing phases of other formulas, which is within the functional's error, so it is taken as level with them, which narrows the chemical potentials' range or fixes them.", "With the Fermi level less than 1.16 eV above the valence-band top its energy is below zero, so it would form until it had pushed the Fermi level back.", "The remaining notes are on the crystal's structure and ground state.", "Another structure of this formula, one from the Materials Project in space group I-4m2, lies 8 meV per atom below the crystal."], "on_the_method": {"known_error": "Twenty donors' levels were 0.15 eV from measured ones on average, but the seven deeper than 0.1 eV were 0.4 off and the worst 1.4; formation energies were 0.5 eV off for Schottky and Frenkel pairs, nearly all in halides, and a like calculation of neutral oxygen vacancies was 0.8 eV off."}}, "run_times": {"this_property": ["Our DFT code, r²SCAN single point (10 atoms, 49 k-points): 9 s on 4 vCPUs (AMD EPYC).", "Our DFT code, HSE06 single point (10 atoms, 100 k-points): 84 s on 16 vCPUs (AMD EPYC).", "Our DFT code, r²SCAN single point with band energies (10 atoms, 100 k-points, bands at 4 k-points): 11 s on 4 vCPUs (AMD EPYC).", "Our DFT code, r²SCAN DFPT Γ-point phonons, permittivity and Born charges with their ground state (10 atoms, 121 k-points, further k-points of its own for the field's response): 79 s on 16 vCPUs (AMD EPYC).", "pydefect, finite-size charge corrections, 16 runs: 2 to 4 s each on 4 vCPUs (AMD EPYC), summing to 44 s.", "Its runs, timed or not, include those on the perfect crystal, and any on an element, but not those behind its hull of competing phases."]}}